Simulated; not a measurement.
{"formula": "BaSrAg2Te2F2", "space_group": "P4mm", "property": "lattice thermal conductivity", "of": {"temperature_K": 600}, "method": {"name": "the phonons' Boltzmann equation with three-phonon, four-phonon and isotope scattering, and wave-like tunnelling between branches, on forces from r²SCAN", "program": "The DFT code, phono3py 4.13 and FourPhonon 1.3, with our own scripts for the force constants", "known_error": "In our tests near 300 K, some in PBEsol, crystals that were too anharmonic for this method or had imaginary modes came out at 0.3 to 4 times the measured value."}, "notes": ["Ba and Sr are ordered here on sites with like surroundings, over which a real sample may mix them at random. The conductivity is the ordered model's. Scattering by disorder is left out, so the disordered alloy's may be several times lower, above all where it mixes unlike masses.", "An element's sites are numbered in the order in which the structure lists them.", "Wavevectors q are in the reciprocal axes of the conventional cell.", "The values leave out spin–orbit coupling.", "The remaining notes are on the crystal's structure and ground state.", "r²SCAN puts Cu's and Ag's filled d levels too high, so such a compound's gap is typically 0.6 to 1.1 eV too narrow, and can close.", "With spin–orbit coupling a gap in r²SCAN is usually too narrow, so it needn't be nearer the real one than the gap without."], "caution": "Some of these results are doubtful; see the notes after them.", "values": {"conductivity_W_per_m_K": null}, "structure": {"cell": {"a": 4.439, "c": 9.715}, "sites": [["Ag", "2c", 0.5, 0, 0], ["Ba", "1a", 0, 0, 0.3634], ["Sr", "1b", 0.5, 0.5, 0.6436], ["Te", "1a", 0, 0, 0.8091], ["Te", "1b", 0.5, 0.5, 0.1925], ["F", "2c", 0.5, 0, 0.5159]], "relaxed_in": "r²SCAN", "starting_structure": "a calculated one from the Open Quantum Materials Database"}, "ground_state": {"method": "r²SCAN", "program": "dft", "energy_above_hull_meV_per_atom": 7, "magnetic_order": "none"}, "notes_on_the_results": {"notes": ["The conductivity isn't settled, since in displacements as large as thermal motion's at 600 K the cubic forces are 35.2% of the harmonic ones, and we trust force constants of the lattice at rest only up to 30%. The fitted force constants give no imaginary phonon.", "Its phonons' widths are on average 34.6% of their frequencies, counting none as over 100%, where we trust this perturbation theory only up to 8%. Without four-phonon scattering, whose calculated rates are unsure once they are so high, the mean width would be 16.2%. The solution itself came to 0.32 W/(m K), as a mean over directions. That and the figures below may be far off, and count as no values. In our tests, crystals that were too anharmonic mostly came out at 0.4 to 0.9 times their measured conductivities, but CuI at 4 times. The force constants were fitted to the forces in 140 randomly displaced supercells, with Born charges found by perturbation theory with r²SCAN.", "By direction, the solution came to 0.35 W/(m K) in the plane of a and b, and 0.24 along c.", "The heat capacity is 1.72 MJ/(m³ K). In displacements as large as classical thermal motion's, the cubic forces are 35% of the harmonic ones. The strongest bonds set that figure, which says little of a loosely held atom. Over all the modes, most of which carry little heat, the phonons' widths are on average 34.6% of their frequencies, and would be 16.2% without four-phonon scattering. Four-phonon collisions make 42% of the scattering of those that carry the heat.", "Half of the heat is carried by phonons below 76 cm⁻¹, and nine tenths below 267, in a spectrum that reaches 326 and whose widest gap runs from 147 to 165. Half is carried by free paths of over 0.93 nm, in modes that hold 1.9% of the heat capacity. Half is carried by phonons that are faster than 1.5 km/s, and half by those that live longer than 0.55 ps. These medians follow whichever modes still carry the heat, so more scattering can raise them.", "By frequency, in steps of 50 cm⁻¹ from zero, the shares of the heat are 42, 21, 11, 3, 9 and 12%, with 1% above 300. By branch, counted from the lowest at each wavevector, the first 6 carry 15, 11, 15, 1, 0 and 0%, and the other 18 together 58%.", "These are the 8 modes with the largest shares of the heat on this mesh of 1,183 wavevectors, each with its number of equivalent wavevectors, its frequency, speed and lifetime, and their joint share: branch 3 at q = (1/13, 0, 0), ×4, 21 cm⁻¹, 3.5 km/s, 5.8 ps, 6.9%; branch 1 at q = (1/13, 0, 1/7), ×8, 12 cm⁻¹, 1.5 km/s, 11 ps, 3.8%; branch 2 at q = (1/13, 1/13, 0), ×4, 17 cm⁻¹, 1.9 km/s, 9.8 ps, 3.0%; branch 3 at q = (0, 0, 1/7), ×2, 15 cm⁻¹, 2.9 km/s, 7.4 ps, 2.5%; branch 24 at q = (2/13, 1/13, 3/7), ×16, 271 cm⁻¹, 4.2 km/s, 0.45 ps, 1.7%; branch 24 at q = (1/13, 0, 1/7), ×8, 285 cm⁻¹, 8.7 km/s, 0.19 ps, 1.5%; branch 3 at q = (1/13, 0, 1/7), ×8, 26 cm⁻¹, 3.2 km/s, 0.93 ps, 1.5%; branch 1 at q = (1/13, 0, 0), ×4, 10 cm⁻¹, 1.6 km/s, 5.6 ps, 1.5%. The modes nearest Γ also stand for the longer waves that the mesh misses, so their shares, and those of the lowest frequencies, depend on the mesh. The four-phonon rates are sampled at random, so the lifetime and share of a mode that is scattered mostly that way can be far off.", "It would be 76% higher without four-phonon scattering, the same with one isotope of each element, and the same by relaxation times, which treat every collision as resisting the flow. Tunnelling between modes gives 54% of it, or 0.17 W/(m K), which is left out of the shares of the heat above. Our own correction for the longest sound waves, which phono3py's mesh samples poorly, gives 4% of the conductivity. In grains of 100 nm, whose walls scatter every phonon, it is 0.31 W/(m K), or 97% as much. That includes 0.17 W/(m K) of tunnelling, which was calculated again with the walls' scattering added to the modes' widths. Of the heat in those grains, tunnelling aside, half is carried below 79 cm⁻¹ and nine tenths below 267, and the lowest three branches carry 39%. With tunnelling, the conductivity within such a grain is 0.35 W/(m K) along a, 0.35 along b and 0.23 along c. Tunnelling isn't calculated again for the mean values without four-phonon scattering and with one isotope of each element, but is held at 0.17 W/(m K).", "By the fitted force constants, the lowest optical mode at Γ is 42 cm⁻¹, moving the atoms mostly perpendicular to c, with 59% of its kinetic energy on Ag and 36% on Te (20% on Te1 and 15% on Te2); and the lowest mode of the waves that double the cell, at Z, is 25 cm⁻¹, moving the atoms mostly perpendicular to c, with 31% of its kinetic energy on Te (21% on Te2), 26% on Ag, 24% on Ba and 14% on Sr. Under 40 cm⁻¹ the fit can be off by tens of cm⁻¹, and can hide a weak instability. A mode can be low because its atoms are heavy, so these shares needn't show which atom is held most loosely.", "At 600 K its phonons are strongly damped. Heat then also shifts their frequencies, which is left out, and can change the value by a third or more.", "A separate calculation of its harmonic spectrum, by frozen waves, found no imaginary mode at its own wavevectors."]}, "run_times": {"this_property": ["Drawing of randomly displaced supercells: 1 s on 4 vCPUs (AMD EPYC).", "r²SCAN single point, 72 runs: from 9 s (32 atoms, 12 k-points) to 33 s (40 atoms, 3×3×3 k-mesh) on 16 vCPUs (AMD EPYC), summing to 16 min.", "r²SCAN single point, 72 runs: from 16 s (24 atoms, 12 k-points) to 31 s (40 atoms, 6 k-points) on 4 vCPUs (AMD EPYC), summing to 28 min.", "r²SCAN DFPT permittivity and Born charges with their ground state (8 atoms, 72 k-points, 200-point k-mesh for the density and further k-points of its own for the field's response): 92 s on 4 vCPUs (AMD EPYC).", "phono3py and FourPhonon, phonon Boltzmann transport with three-phonon scattering and randomly sampled four-phonon processes, after a fit of force constants to given forces (8 atoms, 1,183 three-phonon q-points): 3.2 min on 16 vCPUs (AMD EPYC).", "Together these used 7.1 vCPU-hours."]}}